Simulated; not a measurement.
{"formula": "RbClO3", "space_group": "R3m", "property": "the electronic and static permittivities, Born charges and optical vibrations at Γ", "method": {"name": "the dielectric response, starting from the crystal as relaxed in PBE", "program": "our DFT code", "run_in": "PBE", "as_run": ["Our DFT code calculated the response to a field and the vibrations at Γ by perturbation theory in PBE, for the relaxed crystal."], "by_quantity": ["birefringence: PBE, of the electrons alone, at long wavelengths; in size", "refractive index: PBE, of the electrons alone, at long wavelengths"], "in_general": "Perturbation theory gives the electronic permittivity and, except in most magnets, the Born charges. Where it can't take the ground state's functional, another stands in. Harmonic vibrations give the ions' part. Against measurements, r²SCAN's electronic permittivity was typically 5% off (HSE06's 2%), at worst 31% high or 66% low, and the top frequency 3%. Across 120 crystals, r²SCAN's static permittivity was typically 4% off below 20, and 21% above. Our DFT code gives the electrons' response and force constants. A repeat uses VASP. Our own scripts take slopes where runs give only forces or Berry phases, impose symmetry and sum rules, find the modes, and apply Gonze and Lee's formulas."}, "notes": ["Our DFT code calculated the response to a field and the vibrations at Γ by perturbation theory in PBE, for the relaxed crystal."], "structure": {"cell": {"a": 6.046, "c": 9.524}, "sites": [["Rb", "3a", 0, 0, 0], ["Cl", "3a", 0, 0, 0.4919], ["O", "9b", 0.1341, 0.8659, 0.4326]], "relaxed_in": "PBE", "starting_structure": "a measured one from the Crystallography Open Database"}, "values": {"electronic_permittivity": 2.26, "static_permittivity": 5.6, "refractive_index": 1.504, "birefringence": 0.117, "lowest_optical_vibration_at_Γ_in_cm⁻¹": 73, "highest_vibration_at_Γ_without_the_longitudinal_shift_in_cm⁻¹": 905, "highest_vibration_at_Γ_with_the_longitudinal_shift_in_cm⁻¹": 974}, "notes_on_the_results": {"notes": ["Electronic permittivity ε∞, with the ions held: 2.38 in the plane of a and b and 2.03 along c, with a mean of 2.26. Well below the gap and above the vibrations, the mean gives a refractive index of 1.504, and the birefringence is 0.117, with the lower index for a field along c.", "Born charges in e, as means over directions: Rb +1.25, Cl +2.12 (principal values +0.80, +2.78 and +2.78), O −1.12 (principal values −2.05, −0.76 and −0.56). For a shift and a field along c they are +1.14, +0.80 and −0.65.", "Static permittivity, with the ions free and the cell held: 5.93 in the plane of a and b and 4.92 along c, with a mean of 5.59. Of the 3.33 that the ions add to the mean, 1.84 comes from the vibration at 84 cm⁻¹ (kinetic energy 49% Rb, 28% O and 23% Cl) and 0.94 from that at 73 cm⁻¹ (49% Rb, 29% O and 22% Cl). The polar vibrations' mean frequency, weighted by what each adds and taken over inverse squares, is 86 cm⁻¹.", "Optical vibrations at Γ, without the longitudinal shift, in cm⁻¹: 73*, 80, 84* (×2), 115* (×2), 449* (×2), 574*, 894*, 905* (×2). Those marked * are infrared-active. The lowest one's kinetic energy is 49% Rb, 29% O and 22% Cl, and the highest one's 60% O and 40% Cl. With the field that a long polar wave brings, the highest frequency in any direction is 974 cm⁻¹."]}, "run_times": {"this_calculation": ["Our DFT code, PBE DFPT Γ-point phonons, permittivity and Born charges with their ground state (5 atoms, 108 k-points): 27 s on 4 vCPUs (AMD EPYC)."]}}